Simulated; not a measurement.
{"formula": "NaSc2S3", "space_group": "P6_3/mmc", "property": "relaxed structure and formation energy", "method": {"name": "r²SCAN", "program": "dft", "known_error": "On compounds other than oxides and halides in our tests, it missed measured formation enthalpies by 0.06 eV per atom and volumes by 1.6% on average. Its competing phases and elements may have used any of our builds. Put on one zero, their energies agreed within 0.13 meV per atom in nine of ten, but about one magnetic run in fifty ended in another state."}, "notes": ["A learned potential took the relaxation's first steps, and DFT finished it. No distortion of lower symmetry was looked for, except any that an order of spins or orbitals brings, so the crystal may be unstable against one.", "The hull is built from a list of measured and predicted phases of these elements, in the same method. Most of those were relaxed by a learned potential and then loosely by DFT, which in a few left the potential's cell as it was.", "In our tests the cohesive energies of 22 transition metals missed by 0.4 eV per atom on average, and a compound carries its elements' errors in proportion.", "The states at the Fermi level are averaged over about 0.1 eV.", "A label such as S1 counts that element's sites, in the structure's order.", "The formation energy is relative to bcc Na, hcp Sc (ferromagnetic in r²SCAN, unlike the real metal; the moments lower that metal by about 40 meV per Sc atom) and orthorhombic S₈.", "Our list of phases has no other structure of this formula, so none was compared."], "values": {"formation_energy_eV_per_atom": -2.038, "energy_above_hull_meV_per_atom": 15, "cohesive_energy_eV_per_atom": 5.04, "band_gap_eV": 0.0, "states_at_fermi_level_per_eV_per_atom": 0.28, "unenhanced_sommerfeld_coefficient_mJ_per_K2_per_mol_of_atoms": 0.65, "density_g_per_cm3": 2.99, "volume_Å3_per_atom": 19.36, "magnetic_order": "none", "dimensions_of_bonding": 3, "is_polar": false, "nearest_neighbours_Å": {"Sc–S": 2.57, "Na–S": 2.87}, "neighbours": {"Na": "6 S at 2.87 Å [NaS₆ trigonal prism]", "Sc": "6 S (3 at 2.57 and 3 at 2.64 Å) [ScS₆ octahedron]", "S1": "6 Sc at 2.64 Å", "S2": "3 Sc at 2.57 Å and 3 Na at 2.87 Å"}, "shortest_distances_of_other_pairs_Å": {"Na–Na": 3.71, "Sc–Sc": 3.71, "Na–Sc": 3.96}, "lowest_mixture_of_other_formulas": [{"formula": "NaScS2", "space_group": "R-3m", "share_of_atoms": 0.667, "formation_energy_eV_per_atom": -2.018, "structure_is_from": "the Materials Project"}, {"formula": "ScS", "space_group": "P6_3/mmc", "share_of_atoms": 0.333, "formation_energy_eV_per_atom": -2.123, "structure_is_by_analogy": true}], "energy_above_that_mixture_meV_per_atom": 15}, "structure": {"cell": {"a": 3.712, "c": 19.469}, "sites": [["Na", "2b", 0, 0, 0.25], ["Sc", "4f", "1/3", "2/3", 0.079], ["S", "2a", 0, 0, 0], ["S", "4f", "1/3", "2/3", 0.6519]], "relaxed_in": "r²SCAN", "before_relaxation": {"source": "a calculated one from the Alexandria database", "space_group": "P6_3/mmc", "cell": {"a": 3.72, "c": 19.562}, "sites": [["Na", "2b", 0, 0, 0.25], ["Sc", "4f", "1/3", "2/3", 0.0787], ["S", "2a", 0, 0, 0], ["S", "4f", "1/3", "2/3", 0.6517]]}}, "notes_on_the_results": {"notes": ["Through its 6 S, Na shares edges with 6 Na and 6 Sc, and corners with 6 Sc. Through its 6 S, Sc shares edges with 3 Na and 9 Sc, and corners with 3 Na and 3 Sc (Sc–S–Sc 180°).", "The relaxed crystal is itself among the listed phases, one from Alexandria.", "No lower state came from starting with parallel spins. The first, coarse run had moments, which died in the relaxation.", "Its electrons could fill whole bands, but these overlap the next by at least 1.80 eV."]}, "run_times": {"relaxation_and_ground_state": ["The learned potential PET-MAD, first guess at the structure, which DFT may not use (12 atoms): 10 s on 4 vCPUs (AMD EPYC).", "r²SCAN single point, 5 runs (12 atoms): from 5 s (200 k-points, light settings) to 10 s (200 k-points, spin-polarised, light settings) on 4 vCPUs, summing to 39 s.", "r²SCAN relaxation (12 atoms, 200 k-points, spin-polarised, 5 steps): 18 s on 16 vCPUs (AMD EPYC).", "r²SCAN relaxation (12 atoms, 200 k-points, spin-polarised, 5 steps): 18 s on 4 vCPUs (AMD EPYC 9R45).", "r²SCAN single point with band energies (12 atoms, 242 k-points, bands at 108 k-points): 6 s on 16 vCPUs (AMD EPYC).", "Together these used 11 vCPU-minutes."]}}